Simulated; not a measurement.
{"formula": "NaPu2Te3", "space_group": "Immm", "property": "magnetic ground state among collinear orders", "method": {"name": "r²SCAN+rVV10", "program": "dft", "known_error": "On compounds of Ce, Yb and the actinides in our tests, it told rightly whether a magnet has a net moment or is an antiferromagnet in 29 of 41, and gave moments to 30 of 43 that have no magnetic order."}, "notes": ["The moments are spins alone, and a site's is that within a sphere whose radius is about 0.4 of its atom's shortest bond.", "A label such as Te1 counts that element's sites, in the structure's order.", "The values with spin–orbit coupling rest on a further run, with no atom moved and the spins started along c. All the others leave it out. A small change in an actinide's spin doesn't show that the coupling matters little.", "The polarisation is averaged over about 0.1 eV.", "A partly filled 5f shell has several states in r²SCAN, and a calculation can end in one that is up to 0.1 eV per atom above the lowest, with another gap and another ranking of the magnetic orders. In our tests, r²SCAN's volumes for metals with moments on plutonium ran from 6% too small to 10% too large.", "The moments on plutonium are the spins alone, without the orbital moment, which opposes the spin and is usually as large or larger. The real moments on plutonium, and their order, may be quite different, and in many such metals they vanish. With five 5f electrons plutonium's real moment is about 1 μB at most, and with six it is zero, so a larger spin here doesn't mean a larger real moment.", "r²SCAN+rVV10 can give a metal moments that are too large, or that the real one lacks, and can choose the wrong order."], "caution": "Some of these results are doubtful; see the notes after them.", "structure": {"cell": {"a": 4.543, "b": 6.357, "c": 13.5}, "sites": [["Na", "2a", 0, 0, 0], ["Pu", "4i", 0, 0, 0.3365], ["Te", "2d", 0.5, 0, 0.5], ["Te", "4j", 0.5, 0, 0.1718]], "relaxed_in": "r²SCAN+rVV10", "starting_structure": "a calculated one, made by putting other elements into a structure from the Materials Project or the Crystallography Open Database and relaxing it with the learned potential PET-OMat"}, "values": {"magnetic_order": "ferromagnetic", "kind_of_order_is_decided_in_this_method": true, "net_moment_μB_per_formula_unit": 11.0, "magnetisation_T": 0.66, "site_moments_μB": {"Pu": 5.24, "Te1": -0.08, "Te2": -0.08}, "spin_polarisation_at_fermi_level_percent": 100, "whole_band_gap_of_the_insulating_spin_eV": 2.12, "with_spin_orbit": {"sizes_of_spin_moments_μB": {"Pu": 5.05}, "net_spin_moment_μB_per_formula_unit": 10.7}, "without_it_on_the_same_k_points": {"sizes_of_spin_moments_μB": {"Pu": 5.24}, "net_spin_moment_μB_per_formula_unit": 11.0}, "list_of_orders": [{"order": "parallel spins", "energy_meV_per_magnetic_atom": 0}, {"order": "spins opposed in none of the Pu–Pu pairs at 4.42 Å, 1/3 at 4.55 Å, none at 6.33 Å and all at 6.36 Å", "energy_meV_per_magnetic_atom": 8.6}, {"order": "spins opposed in none of the Pu–Pu pairs at 4.42 Å, 1/3 at 4.55 Å, half at 6.33 Å and half at 6.36 Å", "energy_meV_per_magnetic_atom": 10.7}, {"order": "spins opposed in none of the Pu–Pu pairs at 4.42 Å, 2/3 at 4.55 Å, all at 6.33 Å and all at 6.36 Å", "energy_meV_per_magnetic_atom": 17.4}]}, "ground_state": {"method": "r²SCAN+rVV10", "program": "dft", "energy_above_hull_meV_per_atom": 0}, "notes_on_the_results": {"notes": ["By their coarse meshes of k-points, the list's energies can be several meV off.", "The pairs that Te bridges at over 140° are Pu–Te–Pu at 6.33 Å (180°) and 6.36 Å (176°).", "This is the lowest state found from 11 collinear starts. The list's distances and energies, per Pu, are from rougher runs with fewer k-points, on the structure relaxed from parallel spins. With the two compared states relaxed and with the full k-points, the best other state lies 8.2 meV per Pu higher. The list leaves out further states, from +21 up.", "It is a half-metal, with its gap in the minority spin. DFT can miss strong correlation in the 5f bands of plutonium, so the real states at the Fermi level may be quite different.", "Spin–orbit coupling takes the ground state's density of states at the Fermi level from 0.95 to 1.18 per eV per atom. So large a change may come from a sharp peak, and is then unreliable."]}}